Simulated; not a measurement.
{"formula": "Sc6PtCu2", "space_group": "Immm", "property": "electric field gradients and quadrupole couplings", "method": {"name": "r²SCAN", "program": "dft", "known_error": "These runs use the DFT code's usual PAW data, as the ground state did."}, "notes": ["The gradients are for atoms at rest. Vzz is the tensor's principal value of largest size. A coupling is the size of eQVzz/h, for the isotope's tabulated quadrupole moment Q (Stone, IAEA, INDC(NDS)-0833, 2021). A site's number counts its element's sites in the structure's order.", "Spin–orbit coupling is left out, which can move the gradients at and beside Pt. In our tests it moved some heavy elements' by next to nothing, and Bi's in Bi₂Se₃ by over half.", "The gradients are those of the magnetic state, whose order, uneven filling of the orbitals or slight distortion can give a site a gradient or an asymmetry that the structure's symmetry forbids. Where it makes a site's atoms differ, the largest is given. An NQR line leaves out the hyperfine field of that order, which would split it."], "caution": "Some of these results are doubtful; see the notes after them.", "values": {"sites": {"Sc1": {"Vzz_1e21_V_per_m2": -1.87, "asymmetry": 0.27, "isotope": "45Sc", "quadrupole_coupling_size_MHz": 9.97, "highest_NQR_line_MHz": 2.12}, "Sc2": {"Vzz_1e21_V_per_m2": -2.69, "asymmetry": 0.5, "isotope": "45Sc", "quadrupole_coupling_size_MHz": 14.3, "highest_NQR_line_MHz": 2.99}, "Sc3": {"Vzz_1e21_V_per_m2": 2.84, "asymmetry": 0.64, "isotope": "45Sc", "quadrupole_coupling_size_MHz": 15.1, "highest_NQR_line_MHz": 3.09}, "Pt1": {"Vzz_1e21_V_per_m2": 13.1, "asymmetry": 0.98}, "Pt2": {"Vzz_1e21_V_per_m2": -13.1, "asymmetry": 0.39, "Vzz_axis": "along c"}, "Cu1": {"Vzz_1e21_V_per_m2": -7.66, "asymmetry": 0.86, "isotope": "63Cu", "quadrupole_coupling_size_MHz": 40.7, "highest_NQR_line_MHz": 22.7}, "Cu2": {"Vzz_1e21_V_per_m2": 1.66, "asymmetry": 0.36, "isotope": "63Cu", "quadrupole_coupling_size_MHz": 8.83, "highest_NQR_line_MHz": 4.51}}}, "structure": {"cell": {"a": 8.805, "b": 8.896, "c": 9.038}, "sites": [["Sc", "8l", 0, 0.3272, 0.2825], ["Sc", "8m", 0.1802, 0, 0.2666], ["Sc", "8n", 0.1942, 0.2499, 0], ["Pt", "2a", 0, 0, 0], ["Pt", "2d", 0.5, 0, 0.5], ["Cu", "4e", 0.3598, 0, 0], ["Cu", "4h", 0, 0.1291, 0.5]], "relaxed_in": "r²SCAN", "starting_structure": "a calculated one from the Alexandria database"}, "ground_state": {"method": "r²SCAN", "program": "dft", "energy_above_hull_meV_per_atom": 46, "magnetic_order": "ferromagnetic", "kind_of_order_is_decided_in_this_method": false}, "notes_on_the_results": {"notes": ["By Löwdin's projections in the DFT code, Pt1's d orbitals hold 8.99 electrons, and dxy + dx²−y² − (dxz + dyz)/2 − dz² is −0.04, with z along the axis of Vzz; Pt2's d orbitals hold 8.96 electrons, and dxy + dx²−y² − (dxz + dyz)/2 − dz² is 0.00, with z along the axis of Vzz. These counts move charge from anions to cations, so they compare only between sites with like neighbours, and to about 0.03 electron. A positive imbalance makes Vzz more positive, but uneven p orbitals, which aren't counted, often outweigh it.", "The gradient at Pt1 and Pt2 is what is left of large parts that cancel.", "At Sc1, Sc2, Sc3, Cu1 and Cu2, a coarser mesh of k-points may change the gradient by up to a quarter, or by 0.04 × 10²¹ V/m² where it is small.", "We haven't compared a gradient at Pt1 and Pt2 with measurement, so the known error doesn't cover it.", "Where the asymmetry is near 1, Vzz's sign and axis say little.", "The remaining notes are on the crystal's structure and ground state.", "The magnetic order is undecided, since the lowest states are too close to rank with confidence. DFT often gives a metal weak moments that the real one lacks, so this one's may not be real."]}, "run_times": {"this_property": ["r²SCAN single point with electric field gradients (18 atoms, 500 k-points, spin-polarised): 6.4 min on 16 vCPUs (Intel Xeon).", "r²SCAN single point with electric field gradients on a coarser k-mesh as a check (18 atoms, 256 k-points, spin-polarised): 4.5 min on 16 vCPUs (Intel Xeon).", "r²SCAN single point (18 atoms, 256 k-points, spin-polarised): 2.2 min on 16 vCPUs (Intel Xeon).", "Together these used 3.5 vCPU-hours."]}}